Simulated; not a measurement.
{"formula": "Li2ZrSe2S", "space_group": "Immm", "property": "spin–orbit splittings at the band edges", "method": {"name": "r²SCAN with spin–orbit coupling", "program": "dft", "known_error": "In our tests on 11 semiconductors with no atom heavier than tellurium, r²SCAN's split-off energies were typically 5% under the measured ones (in Carrier and Wei, arXiv:cond-mat/0403409), while its gaps are usually too narrow, and its spin splittings have had only one test against measurement (Sakano et al., arXiv:1205.3005)."}, "notes": ["The bands, and so the gap, were made self-consistent with spin–orbit coupling, with no atom moved.", "The crystal has an inversion, which with time reversal keeps every level twofold, so no band's spins are split.", "Coordinates of k are in the reciprocal axes of the conventional cell."], "caution": "Some of these results are doubtful; see the notes after them.", "structure": {"cell": {"a": 3.821, "b": 5.208, "c": 11.884}, "sites": [["Li", "4i", 0, 0, 0.3552], ["Zr", "2a", 0, 0, 0], ["Se", "4j", 0.5, 0, 0.159], ["S", "2d", 0.5, 0, 0.5]], "relaxed_in": "r²SCAN", "starting_structure": "a calculated one, made by putting other elements into a structure from the Materials Project or the Crystallography Open Database and relaxing it with the learned potential PET-OMat"}, "values": {"r²SCAN_gap_without_the_coupling_eV": 0.92, "r²SCAN_gap_with_the_coupling_eV": 0.84, "valence_top_at": "Γ", "conduction_bottom_at": "zone-boundary point k = (0.5, 0, 0.5)", "valence_spin_splitting_meV": 0, "valence_spin_splitting_coefficient_α_eV_Å": 0, "conduction_spin_splitting_meV": 0, "conduction_spin_splitting_coefficient_α_eV_Å": 0}, "ground_state": {"method": "r²SCAN", "program": "dft", "energy_above_hull_meV_per_atom": 27, "magnetic_order": "none"}, "notes_on_the_results": {"notes": ["Without the coupling, the valence edge at Γ has three levels within 400 meV. With it, the second pair of levels there lies 219 meV lower than the first, and the third 573 meV lower. The closest fit to one threefold level has a split-off energy of 351 meV. That doesn't count as a value, since levels so far apart may be unrelated, and fit by chance.", "Without the coupling, the conduction edge isn't a threefold level that lies clear of the other bands, so it gets no split-off energy.", "The remaining notes are on the crystal's structure and ground state.", "The crystal's relaxation began in space group C2/m with 6 atoms in the primitive cell, and ended within 0.03 Å of the higher symmetry of space group Immm.", "At its size, the gap in r²SCAN is typically 20 to 40% too narrow, by our tests, and can be under half the real one."]}, "run_times": {"this_property": ["r²SCAN+SOC single point with band energies (6 atoms, 135 k-points, with a search for the band edges over many further k-points): 12 s on 16 vCPUs (Intel Xeon)."]}}